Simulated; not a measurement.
{"material": "amorphous Ho₀.₉Ga₀.₁O₁.₅ on 3C-SiC", "family": "amorphous insulators on silicon, germanium and other cubic channels", "design": {"channel": "3C-SiC", "host": "Ho", "guest": "Ga", "share": 0.1, "nitrogen": 0}, "what": "one periodic stack of amorphous Ho₀.₉Ga₀.₁O₁.₅ and 3C-SiC(001), with two interfaces", "formula": "Ga3Ho27C60O65Si70", "method": "A stack is periodic, with two abrupt interfaces on 3C-SiC(001), and has no native oxide, interlayer, hydrogen or fixed charge. Both of the channel's faces end in Si. The insulator has just enough extra anions to take the electrons of the faces' cut bonds. The insulator was melted and quenched between the faces by the learned potential PET-MAD, with every mass set to 25 u, under restraints that keep the channel whole, its back bonds free of anions, the anions apart and the film unpolarised. Then r²SCAN relaxed it for up to about eight steps at one k-point, with the channel's inner planes held, and lined up the two sides by the potentials at their atoms. The insulator's edges are medians over 6 cells of the glass alone, which PET-MAD quenched and r²SCAN relaxed. They are from PBE0 with 1/ε∞ of exact exchange, in one snapshot of PET-MAD's zero-point and 300 K vibrations. The channel's edges are HSE06's at r²SCAN's lattice, with the valence edge raised as spin–orbit coupling raises r²SCAN's. The code is our DFT code, but for the channel's lattice and spin–orbit shift and the glass's ε∞, which are VASP's.", "check_against_measurements": {"summary": "This method failed its check, against internal photoemission from one group on 12 channels and photoemission from seven groups on silicon. Between channels, a change in the insulator's conduction edge over the channel's valence edge was 0.68 eV off (root mean square), where 0.5 was allowed and predicting no change gives 0.70. A change of insulator was 0.69 eV off for electrons, against 0.64, and 0.87 for holes, against 0.92. Without silica, both were about twice as far off as predicting no change. Against internal photoemission, the conduction edges of insulators other than silica lay 0.5 eV too low on silicon, on average, and 0.5 eV too high on germanium. Barriers for holes were 0.7 eV too high on average, and Al₂O₃'s and HfO₂'s on silicon 0.9 to 2.3 eV too high. Nine of the alloy channels weren't compared, SiGe among them. The channel's gap, which the barrier for electrons subtracts, is unchecked, as are the density, the permittivity and the bonds.", "properties": {}}, "known_limit": "Where our DFT code holds a lanthanide's 4f shell in the core, it uses pslibrary's PAW files with an added f projector. That projector was set by agreement with VASP, so a repeat in VASP isn't wholly independent.", "caveats": ["The potential feels no long-range field, and it sets where the ions near the interface end up, and so the interface's dipole. Melting eight pairs again in r²SCAN moved their mean barriers by up to 0.7 eV, and the standard errors leave that out.", "A stack has a gap if r²SCAN gives it over 0.3 eV at its one k-point. The others are averaged in, and the mean is unsound if they are the majority.", "The learned potential treated Ho as Y. DFT has Ho with its 4f shell in the core, so the edges leave out any 4f levels.", "By our own rule, a cell is partly crystallised if its cations' strongest Bragg peak is over half a perfect crystal's. Glassy ones have 0.15 to 0.4 of it, and some lie between.", "The hybrid's gaps of these glasses can miss those of real films by about 2 eV either way. Silica's is 9.9 eV against a measured 8.9 (Afanas'ev and Stesmans, 2000)."], "this_stack": {"electron_barrier_ev": 2.576, "hole_barrier_ev": 0.719, "r2scan_gap_at_one_k_point_ev": 2.257}, "mean_of_all_stacks": {"electron_barrier_ev": 2.491, "hole_barrier_ev": 0.804, "percent_with_a_gap": 100.0}, "partly_crystallised": false, "strongest_bragg_peak_of_the_cations": 0.34, "mean_atom_of_the_channel_faces": {"bonds_to_insulator_anions": 2.1, "bonds_to_insulator_cations": 0.0, "bonds_along_the_face": 0.0, "share_with_under_four_bonds": 0.0}, "largest_force_left_ev_angstrom": 0.027, "quench_ps": 13.8, "structure_from_learned_potential": {"lattice_angstrom": [[8.708, 4.354, 0.0], [-4.354, 8.708, 0.0], [0.0, 0.0, 28.12]], "sites_fractional": [["Si", 0.986, 0.9971, 0.4561], ["Si", 0.2689, 0.0943, 0.4698], ["Si", 0.1735, 0.4074, 0.4683], ["Si", 0.5269, 0.5133, 0.4686], ["Si", 0.4052, 0.8005, 0.4783], ["Si", 0.7049, 0.9, 0.4594], ["Si", 0.6205, 0.1986, 0.4721], ["Si", 0.8968, 0.2989, 0.4565], ["Si", 0.8139, 0.6054, 0.4585], ["Si", 0.0926, 0.698, 0.4582], ["C", 0.2443, 0.2534, 0.4308], ["C", 0.3479, 0.9505, 0.4333], ["C", 0.4532, 0.6539, 0.4301], ["C", 0.552, 0.3486, 0.4322], ["C", 0.6512, 0.0548, 0.4266], ["C", 0.7552, 0.7519, 0.4223], ["C", 0.8524, 0.4519, 0.4221], ["C", 0.9451, 0.1487, 0.421], ["C", 0.0465, 0.8488, 0.4222], ["C", 0.1464, 0.5471, 0.4241], ["Si", 0.1015, 0.2013, 0.3863], ["Si", 0.204, 0.8999, 0.3879], ["Si", 0.3045, 0.6, 0.3888], ["Si", 0.3996, 0.3003, 0.3908], ["Si", 0.4966, 0.0016, 0.3898], ["Si", 0.5977, 0.7012, 0.3873], ["Si", 0.6966, 0.3993, 0.387], ["Si", 0.7948, 0.0998, 0.3847], ["Si", 0.8999, 0.7999, 0.3837], ["Si", 0.0012, 0.4994, 0.3843], ["C", 0.15, 0.05, 0.3484], ["C", 0.45, 0.15, 0.3484], ["C", 0.35, 0.45, 0.3484], ["C", 0.65, 0.55, 0.3484], ["C", 0.55, 0.85, 0.3484], ["C", 0.85, 0.95, 0.3484], ["C", 0.75, 0.25, 0.3484], ["C", 0.05, 0.35, 0.3484], ["C", 0.95, 0.65, 0.3484], ["C", 0.25, 0.75, 0.3484], ["Si", 0.0, 0.0, 0.3097], ["Si", 0.3, 0.1, 0.3097], ["Si", 0.2, 0.4, 0.3097], ["Si", 0.5, 0.5, 0.3097], ["Si", 0.4, 0.8, 0.3097], ["Si", 0.7, 0.9, 0.3097], ["Si", 0.6, 0.2, 0.3097], ["Si", 0.9, 0.3, 0.3097], ["Si", 0.8, 0.6, 0.3097], ["Si", 0.1, 0.7, 0.3097], ["C", 0.25, 0.25, 0.271], ["C", 0.35, 0.95, 0.271], ["C", 0.45, 0.65, 0.271], ["C", 0.55, 0.35, 0.271], ["C", 0.65, 0.05, 0.271], ["C", 0.75, 0.75, 0.271], ["C", 0.85, 0.45, 0.271], ["C", 0.95, 0.15, 0.271], ["C", 0.05, 0.85, 0.271], ["C", 0.15, 0.55, 0.271], ["Si", 0.1, 0.2, 0.2323], ["Si", 0.2, 0.9, 0.2323], ["Si", 0.3, 0.6, 0.2323], ["Si", 0.4, 0.3, 0.2323], ["Si", 0.5, 1.0, 0.2323], ["Si", 0.6, 0.7, 0.2323], ["Si", 0.7, 0.4, 0.2323], ["Si", 0.8, 0.1, 0.2323], ["Si", 0.9, 0.8, 0.2323], ["Si", 1.0, 0.5, 0.2323], ["C", 0.15, 0.05, 0.1935], ["C", 0.45, 0.15, 0.1935], ["C", 0.35, 0.45, 0.1935], ["C", 0.65, 0.55, 0.1935], ["C", 0.55, 0.85, 0.1935], ["C", 0.85, 0.95, 0.1935], ["C", 0.75, 0.25, 0.1935], ["C", 0.05, 0.35, 0.1935], ["C", 0.95, 0.65, 0.1935], ["C", 0.25, 0.75, 0.1935], ["Si", 0.0, 0.0, 0.1548], ["Si", 0.3, 0.1, 0.1548], ["Si", 0.2, 0.4, 0.1548], ["Si", 0.5, 0.5, 0.1548], ["Si", 0.4, 0.8, 0.1548], ["Si", 0.7, 0.9, 0.1548], ["Si", 0.6, 0.2, 0.1548], ["Si", 0.9, 0.3, 0.1548], ["Si", 0.8, 0.6, 0.1548], ["Si", 0.1, 0.7, 0.1548], ["C", 0.25, 0.25, 0.1161], ["C", 0.35, 0.95, 0.1161], ["C", 0.45, 0.65, 0.1161], ["C", 0.55, 0.35, 0.1161], ["C", 0.65, 0.05, 0.1161], ["C", 0.75, 0.75, 0.1161], ["C", 0.85, 0.45, 0.1161], ["C", 0.95, 0.15, 0.1161], ["C", 0.05, 0.85, 0.1161], ["C", 0.15, 0.55, 0.1161], ["Si", 0.1009, 0.1999, 0.0761], ["Si", 0.1963, 0.9047, 0.0785], ["Si", 0.3011, 0.5992, 0.0789], ["Si", 0.4006, 0.3012, 0.074], ["Si", 0.5001, 0.0025, 0.0774], ["Si", 0.6009, 0.6957, 0.0796], ["Si", 0.696, 0.3969, 0.0769], ["Si", 0.8022, 0.0967, 0.077], ["Si", 0.9014, 0.8026, 0.0779], ["Si", 0.0006, 0.5015, 0.0793], ["C", 0.143, 0.0473, 0.0364], ["C", 0.4483, 0.1501, 0.0308], ["C", 0.3519, 0.4565, 0.0358], ["C", 0.6464, 0.5487, 0.0376], ["C", 0.5542, 0.8463, 0.043], ["C", 0.8552, 0.9483, 0.0361], ["C", 0.7468, 0.2445, 0.0381], ["C", 0.0534, 0.3583, 0.0395], ["C", 0.95, 0.6505, 0.0409], ["C", 0.25, 0.7527, 0.0433], ["Si", 0.9938, 1.0, 0.9873], ["Si", 0.2889, 0.0757, 0.9964], ["Si", 0.1945, 0.4239, 0.9987], ["Si", 0.4937, 0.5253, 0.9953], ["Si", 0.4019, 0.8005, 0.009], ["Si", 0.705, 0.8795, 0.0048], ["Si", 0.6165, 0.1704, 0.9937], ["Si", 0.8993, 0.3087, 0.0055], ["Si", 0.8022, 0.5988, 0.0039], ["Si", 0.1024, 0.7044, 0.0061], ["Ho", 0.3337, 0.1179, 0.6918], ["Ho", 0.4504, 0.7551, 0.7046], ["O", 0.6001, 0.9282, 0.716], ["O", 0.1358, 0.0148, 0.7085], ["O", 0.6838, 0.5621, 0.4908], ["Ho", 0.2617, 0.4566, 0.6626], ["Ho", 0.5547, 0.4906, 0.7846], ["O", 0.2093, 0.0878, 0.9452], ["O", 0.2268, 0.7356, 0.4893], ["O", 0.0652, 0.8342, 0.9729], ["Ho", 0.5881, 0.637, 0.5709], ["O", 0.2312, 0.7701, 0.7369], ["O", 0.8435, 0.4504, 0.9758], ["O", 0.8497, 0.2534, 0.8753], ["Ho", 0.9637, 0.6151, 0.7364], ["O", 0.3642, 0.9056, 0.6515], ["O", 0.4437, 0.5255, 0.7126], ["Ho", 0.0068, 0.1701, 0.6646], ["O", 0.8502, 0.9473, 0.4889], ["O", 0.8866, 0.1237, 0.7323], ["O", 0.5218, 0.4628, 0.9431], ["Ho", 0.724, 0.4279, 0.8979], ["O", 0.0409, 0.6849, 0.8133], ["Ho", 0.99, 0.7941, 0.887], ["O", 0.1472, 0.5721, 0.9745], ["O", 0.9525, 0.6534, 0.4889], ["O", 0.674, 0.1163, 0.7932], ["O", 0.2408, 0.1282, 0.6165], ["O", 0.3599, 0.5737, 0.6053], ["Ho", 0.675, 0.8833, 0.79], ["O", 0.6387, 0.2341, 0.9419], ["Ho", 0.0699, 0.2103, 0.8955], ["O", 0.4964, 0.2569, 0.6615], ["Ga", 0.5029, 0.1659, 0.8207], ["O", 0.6833, 0.3621, 0.7393], ["O", 0.7519, 0.7394, 0.9741], ["O", 0.339, 0.4871, 0.8157], ["O", 0.7754, 0.4929, 0.8218], ["O", 0.5775, 0.8481, 0.4903], ["Ho", 0.7437, 0.0631, 0.8928], ["O", 0.2081, 0.4611, 0.5214], ["O", 0.8011, 0.7442, 0.5838], ["O", 0.8552, 0.8173, 0.7414], ["O", 0.7715, 0.2613, 0.4915], ["Ho", 0.7373, 0.2157, 0.5819], ["O", 0.0974, 0.6108, 0.6737], ["Ho", 0.6639, 0.152, 0.7058], ["O", 0.1068, 0.7293, 0.5813], ["O", 0.1116, 0.0376, 0.4914], ["O", 0.3161, 0.1873, 0.8611], ["O", 0.8988, 0.5942, 0.8967], ["Ho", 0.3472, 0.9824, 0.8943], ["Ho", 0.4357, 0.0129, 0.5832], ["Ho", 0.0101, 0.9691, 0.7691], ["O", 0.8222, 0.592, 0.6775], ["O", 0.215, 0.8373, 0.8654], ["O", 0.7151, 0.4554, 0.5911], ["O", 0.9463, 0.1319, 0.5738], ["Ho", 0.6339, 0.4552, 0.6678], ["Ga", 0.9747, 0.5194, 0.8401], ["O", 0.5753, 0.1458, 0.5239], ["O", 0.4002, 0.1786, 0.766], ["O", 0.5108, 0.7222, 0.7866], ["O", 0.011, 0.4267, 0.7767], ["Ho", 0.2729, 0.7003, 0.8063], ["O", 0.9325, 0.9867, 0.9302], ["Ga", 0.2637, 0.638, 0.5539], ["Ho", 0.1404, 0.2415, 0.5608], ["O", 0.3215, 0.135, 0.5215], ["Ho", 0.3552, 0.3948, 0.8887], ["O", 0.4537, 0.5185, 0.5186], ["O", 0.3696, 0.9316, 0.9752], ["O", 0.8453, 0.9119, 0.8428], ["O", 0.5535, 0.3377, 0.849], ["Ho", 0.9354, 0.5583, 0.6124], ["Ho", 0.9516, 0.895, 0.5659], ["O", 0.1194, 0.4071, 0.8652], ["O", 0.1857, 0.2883, 0.7078], ["Ho", 0.1549, 0.8307, 0.6607], ["O", 0.7981, 0.2598, 0.6547], ["O", 0.0536, 0.1469, 0.8166], ["O", 0.3976, 0.8007, 0.5405], ["O", 0.9572, 0.9279, 0.6415], ["O", 0.5857, 0.6891, 0.647], ["O", 0.6475, 0.0205, 0.6147], ["O", 0.4412, 0.6758, 0.9745], ["Ho", 0.2038, 0.3003, 0.7875], ["Ho", 0.8431, 0.2754, 0.7919], ["O", 0.0286, 0.3331, 0.4888], ["O", 0.9566, 0.1834, 0.974], ["O", 0.0757, 0.3778, 0.6167], ["O", 0.5422, 0.9965, 0.859], ["O", 0.6532, 0.0073, 0.9714], ["Ho", 0.7523, 0.8348, 0.6609], ["O", 0.2325, 0.3341, 0.9534]]}, "structure_after_r2scan": {"lattice_angstrom": [[8.708, 4.354, 0.0], [-4.354, 8.708, 0.0], [0.0, 0.0, 28.12]], "sites_fractional": [["Si", 0.9869, 0.997, 0.4571], ["Si", 0.2716, 0.0932, 0.4701], ["Si", 0.1749, 0.4056, 0.4688], ["Si", 0.5263, 0.5161, 0.4691], ["Si", 0.4064, 0.8016, 0.4788], ["Si", 0.7059, 0.8996, 0.4597], ["Si", 0.6211, 0.1976, 0.473], ["Si", 0.8975, 0.2986, 0.457], ["Si", 0.8143, 0.6049, 0.4589], ["Si", 0.0943, 0.6974, 0.4587], ["C", 0.2448, 0.2525, 0.4311], ["C", 0.3484, 0.9506, 0.4332], ["C", 0.4537, 0.6545, 0.4299], ["C", 0.5516, 0.3491, 0.4332], ["C", 0.6521, 0.0546, 0.4269], ["C", 0.7558, 0.7514, 0.4225], ["C", 0.8529, 0.4515, 0.4224], ["C", 0.9454, 0.1483, 0.4214], ["C", 0.0473, 0.8489, 0.4227], ["C", 0.1472, 0.5463, 0.4245], ["Si", 0.1016, 0.2012, 0.3869], ["Si", 0.2042, 0.9, 0.3883], ["Si", 0.3049, 0.6, 0.3892], ["Si", 0.3997, 0.3003, 0.3914], ["Si", 0.4971, 0.0015, 0.3902], ["Si", 0.5982, 0.7012, 0.3876], ["Si", 0.6968, 0.3993, 0.3877], ["Si", 0.7955, 0.0999, 0.3851], ["Si", 0.9006, 0.7999, 0.3842], ["Si", 0.0017, 0.4992, 0.3847], ["C", 0.15, 0.05, 0.3484], ["C", 0.45, 0.15, 0.3484], ["C", 0.35, 0.45, 0.3484], ["C", 0.65, 0.55, 0.3484], ["C", 0.55, 0.85, 0.3484], ["C", 0.85, 0.95, 0.3484], ["C", 0.75, 0.25, 0.3484], ["C", 0.05, 0.35, 0.3484], ["C", 0.95, 0.65, 0.3484], ["C", 0.25, 0.75, 0.3484], ["Si", 0.0, 0.0, 0.3097], ["Si", 0.3, 0.1, 0.3097], ["Si", 0.2, 0.4, 0.3097], ["Si", 0.5, 0.5, 0.3097], ["Si", 0.4, 0.8, 0.3097], ["Si", 0.7, 0.9, 0.3097], ["Si", 0.6, 0.2, 0.3097], ["Si", 0.9, 0.3, 0.3097], ["Si", 0.8, 0.6, 0.3097], ["Si", 0.1, 0.7, 0.3097], ["C", 0.25, 0.25, 0.271], ["C", 0.35, 0.95, 0.271], ["C", 0.45, 0.65, 0.271], ["C", 0.55, 0.35, 0.271], ["C", 0.65, 0.05, 0.271], ["C", 0.75, 0.75, 0.271], ["C", 0.85, 0.45, 0.271], ["C", 0.95, 0.15, 0.271], ["C", 0.05, 0.85, 0.271], ["C", 0.15, 0.55, 0.271], ["Si", 0.1, 0.2, 0.2323], ["Si", 0.2, 0.9, 0.2323], ["Si", 0.3, 0.6, 0.2323], ["Si", 0.4, 0.3, 0.2323], ["Si", 0.5, 1.0, 0.2323], ["Si", 0.6, 0.7, 0.2323], ["Si", 0.7, 0.4, 0.2323], ["Si", 0.8, 0.1, 0.2323], ["Si", 0.9, 0.8, 0.2323], ["Si", 1.0, 0.5, 0.2323], ["C", 0.15, 0.05, 0.1935], ["C", 0.45, 0.15, 0.1935], ["C", 0.35, 0.45, 0.1935], ["C", 0.65, 0.55, 0.1935], ["C", 0.55, 0.85, 0.1935], ["C", 0.85, 0.95, 0.1935], ["C", 0.75, 0.25, 0.1935], ["C", 0.05, 0.35, 0.1935], ["C", 0.95, 0.65, 0.1935], ["C", 0.25, 0.75, 0.1935], ["Si", 0.0, 0.0, 0.1548], ["Si", 0.3, 0.1, 0.1548], ["Si", 0.2, 0.4, 0.1548], ["Si", 0.5, 0.5, 0.1548], ["Si", 0.4, 0.8, 0.1548], ["Si", 0.7, 0.9, 0.1548], ["Si", 0.6, 0.2, 0.1548], ["Si", 0.9, 0.3, 0.1548], ["Si", 0.8, 0.6, 0.1548], ["Si", 0.1, 0.7, 0.1548], ["C", 0.25, 0.25, 0.1161], ["C", 0.35, 0.95, 0.1161], ["C", 0.45, 0.65, 0.1161], ["C", 0.55, 0.35, 0.1161], ["C", 0.65, 0.05, 0.1161], ["C", 0.75, 0.75, 0.1161], ["C", 0.85, 0.45, 0.1161], ["C", 0.95, 0.15, 0.1161], ["C", 0.05, 0.85, 0.1161], ["C", 0.15, 0.55, 0.1161], ["Si", 0.1006, 0.1995, 0.0757], ["Si", 0.1966, 0.9041, 0.078], ["Si", 0.3013, 0.5989, 0.0782], ["Si", 0.4007, 0.3005, 0.0735], ["Si", 0.5001, 0.0017, 0.0768], ["Si", 0.6006, 0.6954, 0.079], ["Si", 0.6962, 0.3963, 0.0763], ["Si", 0.8023, 0.0964, 0.0764], ["Si", 0.9016, 0.8022, 0.0773], ["Si", 0.0007, 0.5007, 0.0787], ["C", 0.1425, 0.047, 0.0363], ["C", 0.4482, 0.149, 0.0304], ["C", 0.3518, 0.4551, 0.0355], ["C", 0.6463, 0.5477, 0.0371], ["C", 0.5536, 0.8458, 0.0426], ["C", 0.8551, 0.9479, 0.036], ["C", 0.7467, 0.2439, 0.0375], ["C", 0.0525, 0.3568, 0.039], ["C", 0.95, 0.6496, 0.0405], ["C", 0.2502, 0.7524, 0.0427], ["Si", 0.9944, 0.9986, 0.986], ["Si", 0.2869, 0.0749, 0.9957], ["Si", 0.1949, 0.4211, 0.9981], ["Si", 0.4936, 0.5227, 0.9942], ["Si", 0.4022, 0.7997, 0.0079], ["Si", 0.7051, 0.8794, 0.0046], ["Si", 0.6159, 0.1699, 0.9929], ["Si", 0.8989, 0.3076, 0.0044], ["Si", 0.802, 0.5979, 0.0031], ["Si", 0.1025, 0.7029, 0.0054], ["Ho", 0.3343, 0.1109, 0.6923], ["Ho", 0.454, 0.7445, 0.7037], ["O", 0.607, 0.9145, 0.7152], ["O", 0.1396, 0.0034, 0.7077], ["O", 0.6842, 0.5614, 0.4913], ["Ho", 0.2716, 0.4441, 0.6609], ["Ho", 0.5525, 0.4813, 0.784], ["O", 0.2027, 0.0824, 0.9451], ["O", 0.2295, 0.7338, 0.4895], ["O", 0.0647, 0.8321, 0.9719], ["Ho", 0.5958, 0.6284, 0.5733], ["O", 0.2243, 0.7512, 0.7361], ["O", 0.8424, 0.4494, 0.9749], ["O", 0.8461, 0.2459, 0.8737], ["Ho", 0.9865, 0.6148, 0.7352], ["O", 0.37, 0.8993, 0.652], ["O", 0.448, 0.5151, 0.7117], ["Ho", 0.0121, 0.1606, 0.6633], ["O", 0.851, 0.9459, 0.4897], ["O", 0.8895, 0.1159, 0.7304], ["O", 0.5198, 0.4599, 0.9417], ["Ho", 0.7217, 0.4204, 0.8969], ["O", 0.0449, 0.6781, 0.814], ["Ho", 0.9892, 0.7905, 0.8856], ["O", 0.1468, 0.5695, 0.9743], ["O", 0.9531, 0.6535, 0.4891], ["O", 0.6767, 0.1038, 0.7902], ["O", 0.2415, 0.1194, 0.6166], ["O", 0.3664, 0.5748, 0.6065], ["Ho", 0.6794, 0.8728, 0.7886], ["O", 0.6371, 0.2318, 0.9407], ["Ho", 0.0676, 0.2039, 0.8937], ["O", 0.497, 0.2488, 0.6618], ["Ga", 0.5089, 0.1561, 0.8182], ["O", 0.6804, 0.3476, 0.7395], ["O", 0.7517, 0.7394, 0.9741], ["O", 0.337, 0.4824, 0.8155], ["O", 0.7701, 0.4812, 0.8214], ["O", 0.5782, 0.848, 0.4904], ["Ho", 0.7428, 0.0577, 0.8925], ["O", 0.2137, 0.454, 0.5222], ["O", 0.8041, 0.7343, 0.5854], ["O", 0.8612, 0.8086, 0.7416], ["O", 0.7725, 0.2601, 0.492], ["Ho", 0.7421, 0.2074, 0.5823], ["O", 0.1096, 0.5993, 0.6703], ["Ho", 0.6685, 0.1402, 0.7032], ["O", 0.1091, 0.7229, 0.5808], ["O", 0.1136, 0.0386, 0.4917], ["O", 0.3021, 0.1841, 0.8622], ["O", 0.893, 0.5921, 0.895], ["Ho", 0.3431, 0.9827, 0.8936], ["Ho", 0.4396, 0.011, 0.5838], ["Ho", 0.0111, 0.9665, 0.7676], ["O", 0.8362, 0.5841, 0.6786], ["O", 0.2132, 0.8398, 0.8632], ["O", 0.7178, 0.448, 0.592], ["O", 0.9494, 0.1224, 0.575], ["Ho", 0.645, 0.4457, 0.669], ["Ga", 0.9703, 0.5142, 0.8391], ["O", 0.5779, 0.1433, 0.5248], ["O", 0.3938, 0.1678, 0.7671], ["O", 0.5108, 0.7141, 0.785], ["O", 0.0091, 0.4232, 0.7753], ["Ho", 0.275, 0.6965, 0.8065], ["O", 0.9314, 0.9836, 0.9289], ["Ga", 0.2723, 0.6336, 0.5536], ["Ho", 0.1412, 0.2306, 0.5604], ["O", 0.3255, 0.1309, 0.5219], ["Ho", 0.3521, 0.387, 0.8878], ["O", 0.4528, 0.5306, 0.5191], ["O", 0.3695, 0.9315, 0.9742], ["O", 0.844, 0.9062, 0.8425], ["O", 0.5494, 0.327, 0.8479], ["Ho", 0.9464, 0.5495, 0.6133], ["Ho", 0.9513, 0.8846, 0.5669], ["O", 0.1147, 0.4015, 0.8646], ["O", 0.1873, 0.2794, 0.7073], ["Ho", 0.1622, 0.8218, 0.659], ["O", 0.8018, 0.2542, 0.6544], ["O", 0.0498, 0.1444, 0.8146], ["O", 0.3975, 0.8059, 0.5411], ["O", 0.9625, 0.9166, 0.6416], ["O", 0.5951, 0.6758, 0.6495], ["O", 0.6528, 0.0167, 0.6154], ["O", 0.4424, 0.6741, 0.9741], ["Ho", 0.2011, 0.2955, 0.7875], ["Ho", 0.8426, 0.2689, 0.7904], ["O", 0.0291, 0.3331, 0.4895], ["O", 0.9551, 0.1825, 0.9722], ["O", 0.0814, 0.3672, 0.616], ["O", 0.5394, 0.9958, 0.8587], ["O", 0.6541, 0.0066, 0.9709], ["Ho", 0.7615, 0.8204, 0.6632], ["O", 0.2335, 0.33, 0.9531]]}, "definitions": "The barrier for holes is the channel's valence edge less the insulator's, and that for electrons is the insulator's conduction edge less the channel's. By our own rule, the glass's valence edge passes over one filled level for every 20 anions, which in oxides usually puts it 0.2 to 0.7 eV under the highest, and with nitrogen can put it further. Its conduction edge passes over up to as many empty levels that are spread over fewer than ten atoms.", "run_times": ["r²SCAN and HSE06 on the channel's crystal in our DFT code (8 atoms): 9 s on 16 vCPUs (AMD EPYC).", "melt, quench and vibrations of the glass with PET-MAD, 6 runs (100 atoms): 1,534 to 1,810 s each on 4 vCPUs (AMD EPYC).", "r²SCAN relaxation of the glass in our DFT code, 6 runs (100 atoms): 187 to 495 s each on 16 vCPUs (AMD EPYC, Intel Xeon).", "levels of the glass in our DFT code, once with HSE06 and twice with dielectric-dependent PBE0, 6 runs (100 atoms): 275 to 605 s each on 16 vCPUs (AMD EPYC, Intel Xeon).", "melt and quench of the insulator on the channel with PET-MAD, 10 runs (225 atoms): 624 to 1,471 s each on 16 vCPUs (AMD EPYC, Intel Xeon).", "r²SCAN relaxation of the stack in our DFT code, 10 runs (225 atoms): 90 to 294 s each on 16 vCPUs (AMD EPYC, Intel Xeon)."]}